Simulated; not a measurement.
{"formula": "Sc2RuInC", "space_group": "P4/mmm", "property": "surface energy and work function", "of": {"face": "(0 0 1)", "terminations": ["RuIn, with Sc2C at 1.98 Å beneath it as cut", "Sc2C, with RuIn at 1.98 Å beneath it as cut"]}, "method": {"name": "r²SCAN on a slab", "program": "dft", "known_error": "In our r²SCAN tests, work functions were 0.2 eV too low on average and up to 0.7 (37 faces of 16 crystals), and five elements' mean surface energies within 21% of measurement; compounds' are untested."}, "notes": ["The surface stress is rough: in our test on one face of a metal, it went from 0.8 to 1.9 N/m with the mesh and the thickness.", "The cut breaks 19.0 Sc–In (3.03 Å), 19.0 Sc–Ru (3.03 Å) and 4.8 Ru–C (1.98 Å) bonds per nm², for the two new faces together.", "The slab's two sides differ, so its energy and stress are their means, and any pair of numbers is in the order of the terminations.", "The slab is bare and stoichiometric. A learned potential (PET-OMat) chose its cut and starting positions, from which r²SCAN relaxed it, with its middle held. A reconstruction may have been missed, and no other thickness was tried."], "values": {"mean_surface_energy_J_per_m2": 1.78, "work_function_eV": [4.03, 3.74], "mean_tensile_surface_stress_averaged_over_directions_N_per_m": 1.5, "outer_atoms_move_out_from_slab_middle_A": [{"Ru": -0.25, "In": 0.23}, {"Sc": -0.11, "C": 0.14}]}, "structure": {"cell": {"a": 4.587, "c": 3.951}, "sites": [["Sc", "2e", 0, 0.5, 0.5], ["Ru", "1a", 0, 0, 0], ["In", "1c", 0.5, 0.5, 0], ["C", "1b", 0, 0, 0.5]], "relaxed_in": "r²SCAN", "starting_structure": "a calculated one from the Alexandria database", "slab": {"atoms": 20, "thickness_A": 15.8, "surface_cell": {"a": 4.59, "b": 4.59, "gamma": 90.0}}}, "ground_state": {"method": "r²SCAN", "program": "dft", "energy_above_hull_meV_per_atom": 12, "magnetic_order": "none"}, "run_times": {"this_property": ["The learned potential PET-OMat, first guess at the structure, which DFT may not use (5 atoms): 14 s on 4 vCPUs (Intel Xeon).", "The learned potential PET-OMat, screening and relaxations of candidate slabs, 3 runs (at most 112 atoms): from 34 s (1 face) to 4.0 min (12 faces) on 16 vCPUs, summing to 5.3 min.", "r²SCAN relaxation in a fixed cell, 4 runs (cell with vacuum): from 31 s (15 atoms, 80 k-points, 5 steps) to 2.1 min (25 atoms, 60 k-points, 7 steps) on 16 vCPUs (Intel Xeon), summing to 4.1 min.", "r²SCAN single point, 4 runs (cell with vacuum): from 22 s (20 atoms, 144 k-points) to 1.7 min (25 atoms, 126 k-points) on 16 vCPUs, summing to 4.4 min.", "r²SCAN single point, 3 runs (5 atoms): from 18 s (2,448 k-points) to 45 s (2,520 k-points) on 4 vCPUs (Intel Xeon), summing to 92 s.", "Together these used 3.8 vCPU-hours.", "These runs were for 4 cuts of its faces together."]}}